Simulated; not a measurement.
{"formula": "Ba2Au4InGe3", "space_group": "P-4m2", "property": "electric field gradients and quadrupole couplings", "method": {"name": "r²SCAN", "program": "dft", "known_error": "In our tests on 74 crystals, 83 quadrupole couplings of various elements lay typically 10% from the measured ones, and within 25% four times in five, though small ones can be far off."}, "notes": ["Spin–orbit coupling is left out, which can move the gradients at and beside Au and In. In our tests it moved some heavy elements' by next to nothing, and Bi's in Bi₂Se₃ by over half."], "caution": "Some of these results are doubtful; see the notes after them.", "values": {"sites": null}, "structure": {"cell": {"a": 4.647, "c": 10.907}, "sites": [["Ba", "2g", 0, 0.5, 0.2402], ["Au", "1a", 0, 0, 0], ["Au", "1b", 0.5, 0.5, 0], ["Au", "2g", 0, 0.5, 0.6381], ["In", "1c", 0.5, 0.5, 0.5], ["Ge", "1d", 0, 0, 0.5], ["Ge", "2g", 0, 0.5, 0.8775]], "relaxed_in": "r²SCAN", "starting_structure": "a calculated one from the Alexandria database"}, "ground_state": {"method": "r²SCAN", "program": "dft", "energy_above_hull_meV_per_atom": 14, "magnetic_order": "none"}, "notes_on_the_results": {"notes": ["The gradients are for atoms at rest. Vzz is the tensor's principal value of largest size, in 10²¹ V/m², and η its asymmetry. C_Q is the size of eQVzz/h, for ¹⁹⁷Au, which has spin 3/2 and Q = +547 mb (Stone, IAEA, INDC(NDS)-0833, 2021). A site's number counts its element's sites in the structure's order. None is given as a value, since a gradient at Au didn't settle.", "The gradient at Au1 didn't settle, since its Vzz of about +0.21 changes by 0.20 on a coarser mesh of k-points.", "At Au2, Vzz = +0.87 along c and η = 0, so ¹⁹⁷Au has C_Q = 11.6 MHz and its NQR line at 5.78 MHz. A coarser mesh of k-points changes it by 14%.", "At Au3, Vzz = −6.15 along c (towards a neighbouring Ge) and η = 0.62, so ¹⁹⁷Au has C_Q = 81.3 MHz and its NQR line at 43.2 MHz.", "By Löwdin's projections, Au2's d orbitals hold 9.61 electrons, and dxy + dx²−y² − (dxz + dyz)/2 − dz² is +0.01, with z along the axis of Vzz; Au3's d orbitals hold 9.59 electrons, and dxy + dx²−y² − (dxz + dyz)/2 − dz² is 0.00, with z along the axis of Vzz. These counts move charge from anions to cations, so they compare only between sites with like neighbours, and to about 0.03 electron. A positive imbalance makes Vzz more positive, but uneven p orbitals, which aren't counted, often outweigh it.", "Vzz at other sites: Ba +3.28, In −7.63, Ge1 −5.66, Ge2 +2.11.", "At another element's site that isn't called unsure, a coarser mesh of k-points may change the gradient by up to a quarter, or by 0.04 × 10²¹ V/m² where it is small."]}, "run_times": {"this_property": ["r²SCAN single point with electric field gradients (10 atoms, 1,620 k-points, 800 eV cutoff): 1.7 min on 16 vCPUs (AMD EPYC).", "r²SCAN single point with electric field gradients (10 atoms, 784 k-points, 800 eV cutoff): 3.3 min on 4 vCPUs (AMD EPYC).", "r²SCAN single point (10 atoms, 384 k-points): 44 s on 4 vCPUs (AMD EPYC).", "Together these used 44 vCPU-minutes."]}}